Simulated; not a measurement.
{"formula": "Pd8Bi2As", "space_group": "C2/m", "property": "relaxed structure and formation energy", "method": {"name": "r²SCAN", "program": "dft", "known_error": "On compounds other than oxides and halides in our tests, it missed measured formation enthalpies by 0.06 eV per atom and volumes by 1.6% on average. Its competing phases and elements may have used any of our builds. Put on one zero, their energies agreed within 0.13 meV per atom in nine of ten, but about one magnetic run in fifty ended in another state."}, "notes": ["A learned potential took the relaxation's first steps, and DFT finished it. No distortion of lower symmetry was looked for, except any that an order of spins or orbitals brings, so the crystal may be unstable against one.", "The values with spin–orbit coupling rest on a further run, with no atom moved. All the others leave it out. In our tests on four compounds of Pb, formation energies lay 0.12 eV per atom below measured enthalpies on average without the coupling, and 0.03 below with it.", "The hull is built from a list of measured and predicted phases of these elements, in the same method. Most of those were relaxed by a learned potential and then loosely by DFT, which in a few left the potential's cell as it was.", "In our tests the cohesive energies of 22 transition metals missed by 0.4 eV per atom on average, and a compound carries its elements' errors in proportion.", "Without spin–orbit coupling, which lowers free atoms of Tl, Pb, Bi and Po, the cohesive energy is too high.", "The states at the Fermi level are averaged over about 0.1 eV.", "A label such as Pd1 counts that element's sites, in the structure's order.", "The formation energy is relative to fcc Pd (ferromagnetic in r²SCAN, unlike the real metal; the moments lower that metal by about 10 meV per Pd atom), rhombohedral Bi and black As (not its usual form)."], "caution": "Some of these results are doubtful; see the notes after them.", "structure": {"cell": {"a": 14.985, "b": 4.458, "c": 5.763, "beta": 102.04}, "sites": [["Pd", "4i", 0.0842, 0, 0.4148], ["Pd", "4i", 0.1515, 0, 0.9127], ["Pd", "4i", 0.332, 0, 0.797], ["Pd", "4i", 0.4786, 0, 0.2328], ["Bi", "4i", 0.3017, 0, 0.3192], ["As", "2a", 0, 0, 0]], "relaxed_in": "r²SCAN", "before_relaxation": {"source": "a calculated one from the Alexandria database", "space_group": "C2/m", "cell": {"a": 15.086, "b": 4.516, "c": 5.761, "beta": 100.53}, "sites": [["Pd", "4i", 0.0844, 0, 0.4136], ["Pd", "4i", 0.1523, 0, 0.9084], ["Pd", "4i", 0.3355, 0, 0.8022], ["Pd", "4i", 0.4768, 0, 0.237], ["Bi", "4i", 0.297, 0, 0.3194], ["As", "2a", 0, 0, 0]]}}, "values": {"formation_energy_eV_per_atom": -0.26, "energy_above_hull_meV_per_atom": 37, "cohesive_energy_eV_per_atom": 3.92, "band_gap_eV": 0.0, "states_at_fermi_level_per_eV_per_atom": 0.47, "unenhanced_sommerfeld_coefficient_mJ_per_K2_per_mol_of_atoms": 1.1, "density_g_per_cm3": 11.86, "volume_Å3_per_atom": 17.11, "magnetic_order": "none", "formation_energy_with_spin_orbit_eV_per_atom": -0.221, "band_gap_with_spin_orbit_eV": 0.0, "states_at_fermi_level_with_spin_orbit_per_eV_per_atom": 0.48, "dimensions_of_bonding": 3, "is_polar": false, "nearest_neighbours_Å": {"Pd–As": 2.43, "Pd–Bi": 2.7}, "neighbours": {"Pd1": "1 As at 2.46 Å, 9 Pd at 2.81 to 3.28 Å and 3 Bi (2 at 3.03 and 1 at 3.42 Å)", "Pd2": "1 As at 2.43 Å, 3 Bi (2 at 2.76 and 1 at 2.89 Å) and 6 Pd at 2.77 to 2.96 Å", "Pd3": "4 Bi (1 at 2.70, 2 at 2.98 and 1 at 3.14 Å) and 7 Pd at 2.77 to 2.97 Å", "Pd4": "2 As at 2.66 Å, 1 Bi at 2.80 Å and 10 Pd at 2.81 to 3.28 Å", "Bi": "11 Pd at 2.70 to 3.42 Å", "As": "8 Pd (2 at 2.43, 2 at 2.46 and 4 at 2.66 Å) [distorted AsPd₈ cube]"}, "shortest_distances_of_other_pairs_Å": {"Bi–Bi": 3.61}, "lowest_mixture_of_other_formulas": [{"formula": "Pd8BiAs2", "space_group": "P-1", "share_of_atoms": 0.5, "formation_energy_eV_per_atom": -0.344, "structure_is_from": "Alexandria"}, {"formula": "Pd5Bi2", "space_group": "C2/m", "share_of_atoms": 0.318, "formation_energy_eV_per_atom": -0.256, "structure_is_from": "the Materials Project"}, {"formula": "Pd3Bi", "space_group": "Pmma", "share_of_atoms": 0.182, "formation_energy_eV_per_atom": -0.239, "structure_is_from": "the Materials Project"}], "energy_above_that_mixture_meV_per_atom": 37}, "notes_on_the_results": {"notes": ["Another structure of this formula, one built by analogy with a form of Pt₈In₂As, in space group P4/mmm, lies 31 meV per atom below the crystal. That structure has a formation energy of −0.291 eV per atom and 17.1 Å³ per atom, and is listed with 11 atoms in its primitive cell. On its own mesh of k-points, that structure's gap is zero in r²SCAN.", "No lower state came from starting with parallel spins."]}, "run_times": {"relaxation_and_ground_state": ["The learned potential PET-MAD, first guess at the structure, which DFT may not use (11 atoms): 14 s on 4 vCPUs (AMD EPYC).", "r²SCAN single point, 2 runs (11 atoms): 19 s (50 k-points, spin-polarised) and 28 s (200 k-points, light settings) on 4 vCPUs (Intel Xeon).", "r²SCAN single point, 3 runs (11 atoms): from 6 s (200 k-points, spin-polarised, light settings) to 20 s (540 k-points) on 16 vCPUs, summing to 38 s.", "r²SCAN relaxation (11 atoms, 200 k-points, 5 steps): 7 s on 16 vCPUs (AMD EPYC).", "r²SCAN single point with band energies (11 atoms, 270 k-points, bands at 353 k-points): 41 s on 16 vCPUs (Intel Xeon).", "r²SCAN single point with density of states (11 atoms, 135 k-points, 1,080-point k-mesh for the density of states): 15 s on 16 vCPUs (Intel Xeon).", "r²SCAN+SOC single point with density of states (11 atoms, 135 k-points, 1,080-point k-mesh for the density of states): 1.9 min on 16 vCPUs (Intel Xeon).", "Together these used 61 vCPU-minutes."]}}